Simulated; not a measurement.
{"material": "amorphous Al₀.₉Ti₀.₁O₁.₁₃N₀.₂₈ on GaN", "family": "amorphous insulators on GaN and silicon carbide", "design": {"channel": "GaN", "host": "Al", "guest": "Ti", "share": 0.1, "nitrogen": 0.2}, "what": "one cell of amorphous Al₀.₉Ti₀.₁O₁.₁₃N₀.₂₈", "formula": "Al46Ti5N14O58", "method": "Quenched from the melt with the learned potential PET-MAD, which also gave the vibrations, and relaxed with its cell in r²SCAN (our DFT code). The gap with vibrations is from one snapshot, so its difference from the gap at rest is noisy. A gap is at Γ. It passes over one filled level for every 20 anions, and up to as many empty ones that are spread over fewer than ten atoms. The optical permittivity is from r²SCAN in VASP.", "check_against_measurements": {"summary": "Barriers for holes were compared with 18 photoemission values from three groups, mostly of simple oxides on GaN. A change of insulator within one group's values was 0.63 eV off, against 1.03 eV for predicting no change, but among the metal oxides alone it was hardly better than predicting no change. Barriers for electrons failed the same check (1.6 eV off, no better than no change), and oxynitrides, the interface's own dipole and the other properties are unchecked.", "properties": {"barrier for holes": {"bar": "missed, with an error in a change of 0.63 eV, where 0.5 was allowed and predicting no change gives 1.03", "least_change_taken_as_resolved": "0.65 eV"}}, "failed": {"barrier for electrons": "an error in a change of 1.63 eV, against a bar of 0.50 and 1.60 for predicting no change"}}, "known_limit": "Against 12 measured cases on GaN and SiC, ten of this method's conduction edges were within about 0.8 eV, as often high as low. MgO's was about 3 eV too low, and that of an oxide of Al and Ti 1.5 eV too high. So a change in the barrier for electrons between insulators was no better than predicting none.", "caveats": ["By our own rule, a cell is partly crystallised if its cations' strongest Bragg peak is over half a perfect crystal's. Glassy ones have 0.15 to 0.4 of it, and some lie between.", "The hybrid's gaps of these glasses can miss those of real films by about 2 eV either way. Silica's is 9.9 eV against a measured 8.9 (Afanas'ev and Stesmans, 2000), and MgO's barriers on GaN are 2.3 eV for holes and 0.1 for electrons, against a measured 1.2 and 2.8 (Supardan and colleagues, 2019)."], "quench_ps": 13.8, "partly_crystallised": false, "gap_ev": {"r2scan": 3.261, "hse06": 4.407, "dielectric_dependent_pbe0": 5.69, "dielectric_dependent_pbe0_with_vibrations": 5.566}, "cations": {"Al": {"anions_around": 4.283, "median_bond_angstrom": 1.817}, "Ti": {"anions_around": 6.2, "median_bond_angstrom": 1.983}}, "largest_force_left_ev_angstrom": 0.048, "structure_from_learned_potential": {"lattice_angstrom": [[11.222, 0.0, 0.0], [0.0, 11.222, 0.0], [0.0, 0.0, 11.222]], "sites_fractional": [["Ti", 0.2822, 0.9863, 0.2169], ["O", 0.4982, 0.2209, 0.9833], ["N", 0.3148, 0.8074, 0.2222], ["O", 0.3294, 0.5449, 0.6394], ["O", 0.0975, 0.2688, 0.6972], ["O", 0.9274, 0.1158, 0.4258], ["O", 0.1276, 0.3084, 0.4423], ["Al", 0.057, 0.3627, 0.5701], ["N", 0.5113, 0.6315, 0.4872], ["Ti", 0.6435, 0.6188, 0.5953], ["O", 0.6557, 0.9998, 0.3376], ["N", 0.6485, 0.7914, 0.6058], ["N", 0.5617, 0.1755, 0.7105], ["N", 0.4739, 0.8273, 0.965], ["Al", 0.4516, 0.4773, 0.7205], ["O", 0.31, 0.2202, 0.8163], ["Al", 0.4459, 0.5639, 0.0999], ["Al", 0.5895, 0.6293, 0.3366], ["Ti", 0.4675, 0.8375, 0.1386], ["Al", 0.0641, 0.4336, 0.7916], ["O", 0.0826, 0.6804, 0.1125], ["Al", 0.5162, 0.3789, 0.2592], ["Al", 0.0146, 0.9699, 0.1445], ["Al", 0.5066, 0.7016, 0.8547], ["Al", 0.8564, 0.7218, 0.378], ["Ti", 0.9797, 0.1804, 0.7956], ["Al", 0.2193, 0.293, 0.9319], ["O", 0.6969, 0.7377, 0.3798], ["O", 0.9226, 0.691, 0.524], ["Al", 0.9846, 0.2617, 0.384], ["Al", 0.1776, 0.2164, 0.1818], ["Al", 0.9394, 0.6126, 0.1137], ["O", 0.8657, 0.0223, 0.1638], ["O", 0.9271, 0.4625, 0.077], ["Al", 0.8117, 0.171, 0.5371], ["Al", 0.5882, 0.021, 0.6564], ["Al", 0.1507, 0.9531, 0.6831], ["O", 0.8829, 0.6494, 0.2487], ["O", 0.2612, 0.2861, 0.0769], ["O", 0.1083, 0.1728, 0.9132], ["Al", 0.7118, 0.1509, 0.8006], ["O", 0.3193, 0.7673, 0.5331], ["Al", 0.7814, 0.6229, 0.8805], ["N", 0.4511, 0.1601, 0.4616], ["Al", 0.2459, 0.2109, 0.6733], ["O", 0.7064, 0.2786, 0.899], ["Al", 0.3615, 0.033, 0.5045], ["N", 0.6798, 0.2505, 0.4672], ["O", 0.8866, 0.8417, 0.7387], ["N", 0.1902, 0.4478, 0.8855], ["Al", 0.3084, 0.2724, 0.4147], ["Al", 0.7425, 0.3949, 0.4152], ["O", 0.9145, 0.3089, 0.5276], ["Al", 0.2625, 0.57, 0.9574], ["Al", 0.464, 0.2269, 0.8309], ["O", 0.5188, 0.4148, 0.5916], ["O", 0.8663, 0.1001, 0.9038], ["O", 0.2445, 0.0654, 0.6121], ["O", 0.0644, 0.9263, 0.2843], ["Al", 0.8918, 0.5567, 0.6082], ["O", 0.7657, 0.5158, 0.5176], ["O", 0.8581, 0.8794, 0.4055], ["Al", 0.9182, 0.3489, 0.1794], ["Al", 0.161, 0.0219, 0.9598], ["O", 0.4696, 0.9442, 0.583], ["O", 0.2126, 0.7179, 0.917], ["O", 0.038, 0.2659, 0.2295], ["O", 0.5098, 0.6596, 0.2034], ["Al", 0.9871, 0.9702, 0.4118], ["Al", 0.2113, 0.6747, 0.2057], ["O", 0.6687, 0.7375, 0.8652], ["O", 0.5606, 0.2266, 0.2342], ["O", 0.7146, 0.024, 0.5559], ["O", 0.2877, 0.9517, 0.3951], ["O", 0.1351, 0.0747, 0.1224], ["Al", 0.5875, 0.1445, 0.3707], ["O", 0.6403, 0.8404, 0.1409], ["O", 0.0231, 0.025, 0.7577], ["Al", 0.5392, 0.2587, 0.566], ["O", 0.1761, 0.6735, 0.356], ["Al", 0.5219, 0.1321, 0.1095], ["N", 0.4403, 0.0061, 0.1793], ["O", 0.7202, 0.4928, 0.9509], ["Al", 0.5862, 0.3722, 0.9629], ["O", 0.8318, 0.2666, 0.0825], ["O", 0.2334, 0.955, 0.8216], ["O", 0.3935, 0.7587, 0.7451], ["Al", 0.9885, 0.7966, 0.6203], ["O", 0.5238, 0.4284, 0.1033], ["Al", 0.7275, 0.8347, 0.7437], ["O", 0.0508, 0.9229, 0.5485], ["N", 0.3904, 0.4062, 0.3586], ["Al", 0.2652, 0.6916, 0.6608], ["N", 0.0343, 0.9119, 0.9848], ["O", 0.132, 0.7764, 0.6891], ["Al", 0.7065, 0.8935, 0.4589], ["O", 0.2887, 0.5678, 0.116], ["O", 0.5537, 0.5952, 0.7372], ["N", 0.0351, 0.5006, 0.65], ["O", 0.9435, 0.3495, 0.8536], ["N", 0.6603, 0.9783, 0.799], ["O", 0.8016, 0.6033, 0.7268], ["O", 0.8647, 0.3636, 0.3212], ["O", 0.3127, 0.3065, 0.5767], ["Al", 0.8061, 0.119, 0.0486], ["Al", 0.266, 0.7959, 0.3866], ["Al", 0.0646, 0.753, 0.9733], ["Al", 0.3175, 0.852, 0.9092], ["O", 0.4863, 0.3851, 0.8384], ["Al", 0.8297, 0.3739, 0.96], ["O", 0.2739, 0.9393, 0.0347], ["N", 0.6592, 0.0571, 0.0627], ["Al", 0.4706, 0.784, 0.5878], ["O", 0.9193, 0.6663, 0.9584], ["O", 0.6345, 0.473, 0.3208], ["Ti", 0.6468, 0.9112, 0.9638], ["Al", 0.4111, 0.4934, 0.4943], ["Al", 0.7135, 0.9664, 0.195], ["O", 0.8329, 0.1751, 0.698], ["O", 0.2629, 0.165, 0.2999], ["Al", 0.9192, 0.9434, 0.8696], ["O", 0.4258, 0.5905, 0.941], ["O", 0.8031, 0.8856, 0.9615]]}, "structure_after_r2scan": {"lattice_angstrom": [[11.179, -0.076, 0.151], [-0.076, 11.227, -0.177], [0.151, -0.177, 11.205]], "sites_fractional": [["Ti", 0.2796, 0.9861, 0.2153], ["O", 0.4973, 0.2144, 0.9832], ["N", 0.313, 0.8073, 0.223], ["O", 0.3286, 0.5456, 0.6473], ["O", 0.0972, 0.2681, 0.6956], ["O", 0.9315, 0.1153, 0.424], ["O", 0.1307, 0.3055, 0.4373], ["Al", 0.0637, 0.3621, 0.5696], ["N", 0.5134, 0.6266, 0.4923], ["Ti", 0.6429, 0.6149, 0.6011], ["O", 0.6562, 0.9995, 0.338], ["N", 0.6493, 0.7877, 0.6084], ["N", 0.5641, 0.1728, 0.711], ["N", 0.4724, 0.8314, 0.9656], ["Al", 0.4458, 0.4741, 0.7287], ["O", 0.3099, 0.2236, 0.8133], ["Al", 0.438, 0.5599, 0.1062], ["Al", 0.589, 0.6276, 0.3385], ["Ti", 0.4667, 0.8352, 0.14], ["Al", 0.0628, 0.4373, 0.7924], ["O", 0.0786, 0.6877, 0.1087], ["Al", 0.5162, 0.3786, 0.2591], ["Al", 0.0143, 0.9725, 0.1419], ["Al", 0.5051, 0.7013, 0.8581], ["Al", 0.8557, 0.7198, 0.3798], ["Ti", 0.9811, 0.181, 0.7946], ["Al", 0.2171, 0.2966, 0.9312], ["O", 0.6951, 0.7422, 0.3757], ["O", 0.9229, 0.6876, 0.5224], ["Al", 0.9856, 0.2635, 0.3818], ["Al", 0.1817, 0.2198, 0.1797], ["Al", 0.9369, 0.6144, 0.1101], ["O", 0.8651, 0.023, 0.1628], ["O", 0.9287, 0.4629, 0.0755], ["Al", 0.8145, 0.1721, 0.5369], ["Al", 0.5902, 0.0169, 0.6571], ["Al", 0.1551, 0.9536, 0.6831], ["O", 0.8802, 0.6449, 0.2486], ["O", 0.2638, 0.29, 0.0733], ["O", 0.1069, 0.1745, 0.9132], ["Al", 0.7137, 0.1489, 0.8025], ["O", 0.3198, 0.7628, 0.533], ["Al", 0.7792, 0.6222, 0.8806], ["N", 0.4503, 0.162, 0.4635], ["Al", 0.2473, 0.2145, 0.6716], ["O", 0.7069, 0.2784, 0.902], ["Al", 0.3659, 0.0312, 0.5048], ["N", 0.6832, 0.2491, 0.4671], ["O", 0.8872, 0.8417, 0.7355], ["N", 0.1892, 0.4487, 0.8849], ["Al", 0.3079, 0.2714, 0.4131], ["Al", 0.7398, 0.3944, 0.4124], ["O", 0.9184, 0.3109, 0.5284], ["Al", 0.2595, 0.5728, 0.9592], ["Al", 0.4635, 0.2244, 0.8328], ["O", 0.5156, 0.4102, 0.5972], ["O", 0.8644, 0.0997, 0.9019], ["O", 0.2491, 0.0665, 0.6143], ["O", 0.0679, 0.9301, 0.2779], ["Al", 0.894, 0.5531, 0.6063], ["O", 0.7644, 0.5147, 0.517], ["O", 0.8631, 0.8773, 0.4084], ["Al", 0.9227, 0.3522, 0.1789], ["Al", 0.1616, 0.0245, 0.9586], ["O", 0.4737, 0.9406, 0.5769], ["O", 0.2122, 0.7174, 0.9124], ["O", 0.0423, 0.2727, 0.227], ["O", 0.5064, 0.6566, 0.2091], ["Al", 0.9925, 0.9701, 0.4113], ["Al", 0.2018, 0.6802, 0.2058], ["O", 0.6675, 0.736, 0.8662], ["O", 0.5611, 0.2265, 0.2352], ["O", 0.7175, 0.0235, 0.5558], ["O", 0.2864, 0.9523, 0.3972], ["O", 0.1322, 0.08, 0.119], ["Al", 0.5877, 0.1452, 0.3692], ["O", 0.6385, 0.8393, 0.1371], ["O", 0.026, 0.0243, 0.7565], ["Al", 0.5445, 0.2558, 0.5693], ["O", 0.1632, 0.682, 0.3561], ["Al", 0.5212, 0.1308, 0.1095], ["N", 0.4408, 0.0032, 0.1794], ["O", 0.7199, 0.4932, 0.9535], ["Al", 0.5865, 0.3728, 0.964], ["O", 0.8339, 0.2675, 0.0839], ["O", 0.2379, 0.9578, 0.8211], ["O", 0.3934, 0.7616, 0.7479], ["Al", 0.9911, 0.797, 0.6155], ["O", 0.52, 0.4273, 0.1047], ["Al", 0.7282, 0.8325, 0.7451], ["O", 0.0575, 0.9215, 0.5443], ["N", 0.3901, 0.4057, 0.3599], ["Al", 0.2642, 0.6921, 0.665], ["N", 0.033, 0.9138, 0.9807], ["O", 0.1313, 0.7797, 0.6887], ["Al", 0.7087, 0.895, 0.4556], ["O", 0.2796, 0.5686, 0.1184], ["O", 0.5494, 0.5925, 0.7415], ["N", 0.0377, 0.5019, 0.6512], ["O", 0.9433, 0.3495, 0.8537], ["N", 0.6589, 0.9778, 0.7996], ["O", 0.7993, 0.6006, 0.7259], ["O", 0.8664, 0.3631, 0.322], ["O", 0.3042, 0.3149, 0.5744], ["Al", 0.8085, 0.1191, 0.0503], ["Al", 0.2636, 0.7967, 0.3903], ["Al", 0.063, 0.7552, 0.9688], ["Al", 0.3185, 0.8535, 0.905], ["O", 0.4868, 0.383, 0.8428], ["Al", 0.8295, 0.3744, 0.9634], ["O", 0.2691, 0.9387, 0.0353], ["N", 0.6607, 0.0571, 0.0663], ["Al", 0.4724, 0.7799, 0.5865], ["O", 0.9184, 0.6646, 0.9555], ["O", 0.6363, 0.4716, 0.3195], ["Ti", 0.6456, 0.9126, 0.963], ["Al", 0.4096, 0.4867, 0.5014], ["Al", 0.7126, 0.9655, 0.1931], ["O", 0.8361, 0.1743, 0.6977], ["O", 0.2664, 0.1635, 0.2928], ["Al", 0.9205, 0.944, 0.8665], ["O", 0.4241, 0.5918, 0.9474], ["O", 0.802, 0.8851, 0.9571]]}, "run_times": ["r²SCAN and HSE06 on the channel's crystal in our DFT code (4 atoms): 11 s on 16 vCPUs (Intel Xeon).", "melt, quench and vibrations of the glass with PET-MAD, 6 runs (123 atoms): 1,137 to 3,068 s each on 4 vCPUs (AMD EPYC, Intel Xeon).", "r²SCAN relaxation of the glass in our DFT code, 6 runs (123 atoms): 226 to 616 s each on 16 vCPUs (Intel Xeon).", "levels of the glass in our DFT code, once with HSE06 and twice with dielectric-dependent PBE0, 6 runs (123 atoms): 211 to 908 s each on 16 vCPUs (Intel Xeon).", "melt and quench of the insulator on the channel with PET-MAD, 10 runs (306 atoms): 1,052 to 1,676 s each on 16 vCPUs (AMD EPYC, Intel Xeon).", "r²SCAN relaxation of the stack in our DFT code, 10 runs (396 atoms): 310 to 916 s each on 16 vCPUs (AMD EPYC, Intel Xeon)."]}